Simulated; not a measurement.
{"material": "amorphous Si₇₆Y₁₇B₇ oxide", "family": "silicate glasses and oxynitrides", "design": {"base": "Si", "second": "Y", "second_percent": 17, "third": "B", "third_percent": 7, "fourth": null, "fourth_percent": 0, "nitrogen": 0}, "nominal_atomic_percent": {"B": 2.43, "O": 65.28, "Si": 26.39, "Y": 5.9}, "method": "One cell of this glass, which learned potentials quenched from the melt and DFT then relaxed. One cell's values scatter about the glass's. Springs kept the hot anions from pairing. So fast a quench leaves more disorder than a real glass has, and the composition may really crystallise or unmix. VASP then calculated the cells in r²SCAN+rVV10 at one k-point, without spin. A cell counts as relaxed if no force is over 0.15 eV/Å. A learned potential proposes how the ions follow a strain or a field, and directions in which it slides are pinned. That can leave one cell's modulus a fifth too high. The moduli are Voigt's averages, an upper bound. Neighbours are counted within 1.32 times the cation's usual distance to its three nearest anions, and their means are over the cations. The mean bond length averages each kind of bond's median. The formation energy is from the elements' crystals and molecules, whose runs had their own cutoff and k-meshes, with no correction. The electrons' responses are plain r²SCAN's. The spectrum is of independent electrons on a finer mesh, with the empty bands raised by HSE06's shift. Tauc's line is fitted where α is 30,000 to 200,000 per cm, and no gap is given where it ends well below the cells' lowest transitions. The index is at 633 nm, from ε∞ in a finite field, with that spectrum's dispersion.", "check_against_measurements": {"summary": "Against measurements on dense films and bulk glasses of oxides and oxynitrides, this method's mean error, and its root-mean-square error in a change, were: density 1% low and 5% (45 cases); Young's modulus 18% low and 21% (29 cases); index 1% high and 3% (34 cases); dielectric constant κ 3% low and 37% (76 cases); Tauc gap 13% low and 23% (31 cases, and 1 with no value). Over amorphous materials of all sorts, they were 1% high and 2% for 50 bond lengths, and 1% high and 13% for 53 coordination numbers. No formation energy or thermal conductivity was compared.", "properties": {"density": {"bar": "met", "least_change_taken_as_resolved": "12%"}, "Young's modulus": {"bar": "missed, with an error in a change of 21% (23% among films), against a bar of 11% and 64% for predicting no change", "least_change_taken_as_resolved": "26%"}, "refractive index": {"bar": "missed, with an error in a change of 4.1% among films, against a bar of 3.5% and 19% for predicting no change", "least_change_taken_as_resolved": "7%"}, "dielectric constant κ": {"bar": "missed, with an error in a change of 37% (45% among films), against a bar of 15% and 90% for predicting no change", "least_change_taken_as_resolved": "57%"}, "Tauc gap": {"bar": "missed, with an error in a change of 23%, against a bar of 9% and 39% for predicting no change", "least_change_taken_as_resolved": "26%"}, "mean bond length": {"bar": "missed, with an error in a change of 2.7% among films, against a bar of 2% and 22% for predicting no change", "least_change_taken_as_resolved": "4%"}, "mean coordination number": {"bar": "missed, with an error in a change of 13% (15% among films), against a bar of 10% and 69% for predicting no change", "least_change_taken_as_resolved": "17%"}}}, "caution": "Some of these results are doubtful; see the notes after them.", "atoms_in_the_cell": {"B": 2, "O": 64, "Si": 26, "Y": 6}, "density_g_per_cm3": 2.706, "youngs_modulus_gpa": 62.501, "mean_coordination": 4.412, "mean_bond_length_angstrom": 1.81, "formation_energy_ev_per_atom": -3.092, "static_dielectric_constant": 5.209, "refractive_index": 1.549, "tauc_gap_ev": 6.848, "bulk_modulus_gpa": 33.085, "shear_modulus_gpa": 26.368, "electronic_dielectric_constant": 2.367, "hse06_gap_between_levels_at_gamma_ev": 5.658, "failures": [], "structure_from_the_learned_potential": {"cubic_cell_side_angstrom": 11.3, "positions_angstrom": {"B": [[8.237, 2.079, 7.509], [1.59, 4.613, 2.333]], "O": [[4.087, 8.171, 9.813], [6.097, 1.234, 10.65], [0.682, 10.61, 10.317], [1.31, 1.107, 8.415], [5.924, 3.319, 4.604], [1.096, 3.932, 7.505], [4.075, 2.751, 0.011], [5.76, 7.591, 4.889], [1.964, 5.806, 2.92], [7.912, 10.684, 10.059], [4.225, 1.576, 8.765], [11.083, 1.358, 0.614], [1.317, 6.474, 8.149], [8.583, 1.673, 11.189], [10.691, 8.76, 0.39], [3.246, 7.035, 5.175], [7.502, 2.294, 6.325], [8.166, 10.003, 7.546], [5.692, 3.713, 9.774], [8.132, 4.688, 10.03], [0.88, 8.616, 6.122], [1.931, 4.763, 5.268], [6.549, 8.634, 9.066], [3.88, 8.76, 3.38], [10.389, 3.016, 4.813], [2.391, 10.082, 8.308], [2.309, 1.305, 1.356], [0.915, 10.454, 1.601], [5.801, 4.48, 2.023], [0.483, 3.942, 2.681], [1.902, 8.489, 11.266], [9.907, 10.036, 5.564], [8.24, 8.181, 0.714], [6.059, 8.416, 1.952], [0.973, 11.289, 5.807], [4.243, 5.032, 4.04], [10.165, 3.771, 0.065], [11.062, 10.34, 7.871], [2.375, 2.291, 6.096], [5.953, 6.166, 9.827], [9.096, 8.401, 9.557], [4.836, 7.088, 7.618], [7.143, 1.178, 3.96], [3.872, 6.882, 0.723], [7.012, 4.845, 7.629], [8.066, 7.651, 3.333], [3.955, 9.396, 6.04], [9.845, 6.357, 11.118], [9.484, 2.578, 7.47], [0.384, 1.36, 3.146], [4.141, 2.612, 2.736], [10.477, 5.546, 6.647], [7.285, 10.153, 5.019], [2.5, 4.08, 1.393], [9.544, 2.615, 2.286], [8.206, 7.956, 5.937], [7.958, 10.191, 2.507], [3.844, 4.357, 7.04], [10.65, 4.914, 9.109], [7.427, 5.654, 5.01], [5.486, 10.736, 2.975], [7.638, 1.563, 8.616], [5.161, 1.006, 5.845], [4.055, 9.582, 0.867]], "Si": [[9.501, 7.918, 11.052], [0.119, 9.991, 6.261], [4.839, 9.424, 2.267], [5.097, 3.825, 3.291], [1.039, 10.87, 8.765], [9.803, 2.341, 0.695], [6.336, 1.839, 5.244], [7.954, 9.431, 9.034], [3.489, 8.272, 0.044], [5.379, 7.551, 9.038], [7.604, 0.963, 10.128], [2.436, 3.831, 6.54], [9.71, 4.939, 10.37], [7.394, 7.232, 4.741], [0.819, 0.757, 1.704], [10.822, 2.748, 3.303], [8.44, 9.563, 6.015], [2.772, 5.719, 4.318], [0.25, 5.352, 7.826], [4.266, 8.36, 4.897], [6.987, 10.919, 3.613], [0.751, 9.58, 0.234], [6.773, 4.818, 9.197], [3.227, 2.583, 1.398], [7.647, 8.628, 2.113], [4.972, 2.192, 9.979]], "Y": [[0.221, 1.835, 6.682], [8.957, 4.33, 6.005], [3.355, 0.486, 6.997], [4.762, 5.076, 0.296], [2.503, 8.077, 7.399], [5.407, 5.48, 6.209]]}}, "structure_relaxed_by_dft": {"cubic_cell_side_angstrom": 11.232, "positions_angstrom": {"B": [[8.192, 2.067, 7.499], [1.569, 4.591, 2.328]], "O": [[4.048, 8.091, 9.736], [6.008, 1.171, 10.598], [0.661, 10.531, 10.299], [1.245, 1.124, 8.415], [5.892, 3.334, 4.598], [1.115, 3.907, 7.47], [4.009, 2.704, 11.222], [5.748, 7.593, 4.817], [1.92, 5.805, 2.894], [7.886, 10.601, 10.01], [4.17, 1.531, 8.669], [10.968, 1.295, 0.675], [1.361, 6.425, 8.153], [8.471, 1.653, 11.187], [10.579, 8.691, 0.419], [3.257, 7.021, 5.129], [7.481, 2.269, 6.298], [8.114, 9.983, 7.477], [5.643, 3.65, 9.694], [8.083, 4.611, 9.948], [0.898, 8.535, 6.08], [1.95, 4.757, 5.247], [6.512, 8.587, 8.991], [3.834, 8.807, 3.368], [10.332, 3.009, 4.84], [2.375, 10.024, 8.294], [2.269, 1.272, 1.387], [0.899, 10.34, 1.658], [5.79, 4.432, 1.972], [0.471, 3.908, 2.686], [1.863, 8.396, 11.211], [9.879, 10.007, 5.509], [8.111, 8.13, 0.63], [6.0, 8.395, 1.965], [1.035, 11.211, 5.816], [4.221, 5.019, 3.977], [10.103, 3.708, 0.085], [10.997, 10.249, 7.837], [2.376, 2.273, 6.035], [5.909, 6.104, 9.734], [9.066, 8.324, 9.447], [4.82, 7.062, 7.52], [7.146, 1.232, 3.899], [3.859, 6.837, 0.745], [6.974, 4.799, 7.551], [8.06, 7.64, 3.268], [3.948, 9.381, 6.022], [9.756, 6.293, 11.07], [9.44, 2.57, 7.473], [0.354, 1.326, 3.197], [4.131, 2.572, 2.73], [10.429, 5.541, 6.627], [7.266, 10.129, 4.934], [2.489, 4.049, 1.406], [9.451, 2.608, 2.328], [8.177, 7.933, 5.88], [7.931, 10.171, 2.418], [3.854, 4.329, 7.028], [10.618, 4.871, 9.084], [7.4, 5.638, 4.939], [5.466, 10.754, 2.89], [7.574, 1.567, 8.602], [5.154, 0.979, 5.762], [4.016, 9.548, 0.819]], "Si": [[9.416, 7.851, 10.964], [0.146, 9.918, 6.232], [4.792, 9.43, 2.23], [5.085, 3.801, 3.253], [1.022, 10.81, 8.753], [9.706, 2.303, 0.743], [6.327, 1.843, 5.202], [7.923, 9.373, 8.956], [3.456, 8.207, 0.041], [5.352, 7.494, 8.958], [7.528, 0.936, 10.1], [2.453, 3.805, 6.504], [9.65, 4.873, 10.323], [7.374, 7.218, 4.668], [0.79, 0.712, 1.758], [10.743, 2.732, 3.326], [8.403, 9.542, 5.947], [2.757, 5.718, 4.272], [0.273, 5.323, 7.803], [4.258, 8.356, 4.86], [6.97, 10.909, 3.528], [0.72, 9.49, 0.277], [6.723, 4.75, 9.121], [3.2, 2.542, 1.399], [7.593, 8.604, 2.052], [4.903, 2.139, 9.899]], "Y": [[0.221, 1.841, 6.663], [8.896, 4.333, 5.991], [3.343, 0.429, 6.88], [4.702, 5.02, 0.273], [2.518, 8.031, 7.382], [5.382, 5.443, 6.115]]}}, "notes_on_the_results": {"known_limit": "Over the 6 cells of amorphous Si₇₆Y₁₇B₇ oxide, 2 of the 14 B atoms have only two neighbours. The learned potential's fast quench often leaves such atoms, so boron's coordination here, and the properties that depend on it, needn't be a real glass's."}, "run_times": ["melt and quench on the learned potential PET-MAD-S 1.6 (with VASP's single points, to correct its pressure), 6 runs (98 atoms): 6,956 to 8,759 s each on 4 vCPUs (AMD EPYC).", "r²SCAN+rVV10 relaxation in VASP, 6 runs (98 atoms): 244 to 967 s each on 16 vCPUs (AMD EPYC, Intel Xeon).", "r²SCAN response to a field in VASP, 4 runs (98 atoms): 1,229 to 2,014 s each on 16 vCPUs (AMD EPYC).", "r²SCAN+rVV10 force constants in VASP, 4 runs (98 atoms): 377 to 905 s each on 16 vCPUs (AMD EPYC, Intel Xeon).", "r²SCAN+rVV10 elastic constants in VASP, 6 runs (98 atoms): 681 to 2,600 s each on 16 vCPUs (AMD EPYC, Intel Xeon).", "HSE06 levels in VASP, 4 runs (98 atoms): 123 to 208 s each on 16 vCPUs (AMD EPYC, Intel Xeon).", "r²SCAN optical spectrum in VASP, 4 runs (98 atoms): 477 to 693 s each on 16 vCPUs (AMD EPYC, Intel Xeon).", "r²SCAN response to a field in VASP (again, by damped steps, as the Born charges had missed their sum rule) (98 atoms): 1,943 s on 16 vCPUs (AMD EPYC)."]}